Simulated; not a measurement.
{"formula": "TlMgInBr6", "space_group": "P312", "property": "effective masses", "method": {"name": "r²SCAN+rVV10 without spin–orbit coupling or phonons, as the bare bands' conductivity masses, averaged over each edge's carriers at 300 K", "program": "The DFT code and BoltzTraP2 26.3.1", "known_error": "In our tests against HSE06 with spin–orbit coupling, r²SCAN's mean masses were 8% off for the electrons of 12 semiconductors and 13% off for the holes of nine, which were mostly too light."}, "notes": ["A carrier's mass is the harmonic mean over directions.", "The distance to the next band is the least at one k-point, among the states within 0.1 eV of the edge.", "Spin–orbit coupling on its heavy atoms can change the masses markedly.", "Coordinates of k are in the reciprocal axes of the conventional cell.", "The remaining notes are on the crystal's structure and ground state.", "Without spin–orbit coupling, the gap in r²SCAN+rVV10 of a halide of Tl or Pb is typically about 10% too narrow.", "With spin–orbit coupling a gap in r²SCAN+rVV10 is usually too narrow, so it needn't be nearer the real one than the gap without."], "structure": {"cell": {"a": 6.919, "c": 7.099}, "sites": [["Tl", "1a", 0, 0, 0], ["Mg", "1d", "1/3", "2/3", 0.5], ["In", "1f", "2/3", "1/3", 0.5], ["Br", "6l", 0.0018, 0.3717, 0.7182]], "relaxed_in": "r²SCAN+rVV10", "starting_structure": "a calculated one from the Alexandria database"}, "values": {"electron_mass_mₑ": 1.1, "electron_masses_by_direction_mₑ": {"in the ab plane": 1.3, "along c": 0.83}, "electron_density_of_states_mass_mₑ": 1.6, "effective_density_of_conduction_states_at_300_K_per_cm3": 5.1e+19, "conduction_bottom_at": "near k = (0.67, −0.33, 0.33)", "distance_to_the_next_conduction_band_eV": 1.78, "hole_mass_mₑ": 0.85, "hole_masses_by_direction_mₑ": {"in the ab plane": 1.3, "along c": 0.52}, "hole_density_of_states_mass_mₑ": 1.4, "effective_density_of_valence_states_at_300_K_per_cm3": 4.3e+19, "valence_top_at": "near k = (0.67, −0.33, 0.17)", "distance_to_the_next_valence_band_eV": 0.65}, "ground_state": {"method": "r²SCAN+rVV10", "program": "dft", "energy_above_hull_meV_per_atom": 30, "magnetic_order": "none"}, "run_times": {"this_property": ["r²SCAN+rVV10 single point with band energies, 2 runs (9 atoms, 4×4×4 k-mesh): 11 s (bands at 2 k-points) and 19 s (bands at 34 k-points) on 4 vCPUs (Intel Xeon).", "r²SCAN+rVV10 single point with band energies, 4 runs (9 atoms, 4×4×4 k-mesh): from 12 s (bands at 216 k-points) to 29 s (bands at 320 k-points) on 16 vCPUs (Intel Xeon), summing to 80 s.", "BoltzTraP2, band interpolation and Boltzmann transport (9 atoms, 2 bands, 376 irreducible k-points): 3 s on 4 vCPUs (AMD EPYC).", "Together these used 24 vCPU-minutes."]}}